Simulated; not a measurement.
{"formula": "C12H36AgBiI12N4", "space_group": "P-1", "property": "band gap", "method": {"name": "HSE06, without phonons or spin–orbit coupling, but for the values that name the coupling", "program": "dft", "known_error": "In our tests on 56 compounds of Tl, Pb or Bi, HSE06 without spin–orbit coupling missed the measured gap by 0.5 eV on average, and was usually too wide."}, "notes": ["The change that spin–orbit coupling makes to the gap is from HSE06 made self-consistent with it.", "HSE06's band edges weren't searched for again with the coupling, so its gap with that may really be narrower.", "In our tests on 16 gaps under 4 eV, HSE06 with the coupling was 0.2 eV narrower than measured on average, and it can be 1 eV narrower in an ionic crystal.", "Coordinates of k are in the reciprocal axes of the conventional cell."], "caution": "The crystal's structure or ground state is in some doubt; see the notes after the results.", "values": {"band_gap_eV": 2.92, "gap_type": "direct", "valence_top_at": "zone-boundary point k = (0, 0, 0.5)", "conduction_bottom_at": "zone-boundary point k = (0, 0, 0.5)", "least_direct_gap_eV": 2.92, "band_gap_with_spin_orbit_eV": 2.0, "gap_type_with_spin_orbit": "indirect, but nearly direct", "least_direct_gap_with_spin_orbit_eV": 2.02}, "structure": {"cell": {"a": 8.63, "b": 9.34, "c": 12.122, "alpha": 90.06, "beta": 95.14, "gamma": 90.77}, "sites": [["Ag", "1a", 0, 0, 0], ["Bi", "1e", 0.5, 0.5, 0], ["C", "2i", 0.0341, 0.5883, 0.3389], ["C", "2i", 0.0861, 0.4767, 0.259], ["C", "2i", 0.1762, 0.6601, 0.3985], ["C", "2i", 0.3209, 0.1666, 0.6331], ["C", "2i", 0.4142, 0.9967, 0.7812], ["C", "2i", 0.4533, 0.0716, 0.676], ["N", "2i", 0.0515, 0.5968, 0.8006], ["N", "2i", 0.4536, 0.0954, 0.1763], ["H", "2i", 0.0179, 0.6829, 0.8452], ["H", "2i", 0.0368, 0.4641, 0.6019], ["H", "2i", 0.038, 0.3317, 0.7063], ["H", "2i", 0.1117, 0.5275, 0.8545], ["H", "2i", 0.1269, 0.6344, 0.746], ["H", "2i", 0.1536, 0.5242, 0.1961], ["H", "2i", 0.1549, 0.3938, 0.3026], ["H", "2i", 0.2353, 0.7311, 0.3443], ["H", "2i", 0.2137, 0.1077, 0.6086], ["H", "2i", 0.2583, 0.5846, 0.4383], ["H", "2i", 0.2998, 0.2517, 0.6912], ["H", "2i", 0.3115, 0.9273, 0.7677], ["H", "2i", 0.3473, 0.0431, 0.1744], ["H", "2i", 0.3946, 0.0732, 0.8464], ["H", "2i", 0.4481, 0.186, 0.2244], ["H", "2i", 0.4406, 0.864, 0.3057], ["H", "2i", 0.4699, 0.1314, 0.098], ["H", "2i", 0.4767, -0.0079, 0.6135], ["I", "2i", 0.0502, 0.0234, 0.2235], ["I", "2i", 0.1124, 0.7958, 0.5318], ["I", "2i", 0.2029, 0.3081, 0.9766], ["I", "2i", 0.3006, 0.7687, 0.0286], ["I", "2i", 0.3808, 0.2762, 0.4855], ["I", "2i", 0.4591, 0.5419, 0.7471]], "relaxed_in": "r²SCAN+rVV10", "starting_structure": "a measured one from the Crystallography Open Database"}, "ground_state": {"method": "r²SCAN+rVV10", "program": "dft", "energy_above_hull_meV_per_atom": 63, "band_gap_eV": 2.45, "band_gap_with_spin_orbit_eV": 1.6, "magnetic_order": "none"}, "notes_on_the_results": {"notes": ["The remaining notes are on the crystal's structure and ground state.", "The ground state's band edges weren't searched for again with spin–orbit coupling, so its gap with that may be too wide."]}, "run_times": {"this_property": ["HSE06 single point with band energies, 2 runs (66 atoms): 29 s (4 k-points, bands at 1 k-point) and 55 s (6 k-points, bands at 7 k-points) on 32 vCPUs (AMD EPYC).", "HSE06+SOC single point with band energies (66 atoms, 4 k-points, bands at 1 k-point): 1.8 min on 32 vCPUs (AMD EPYC).", "Together these used 1.7 vCPU-hours."]}}